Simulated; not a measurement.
{"formula": "GeSi", "crystal": "ordered SiGe", "space_group": "F-43m", "property": "how much a point defect lowers the lattice thermal conductivity", "of": {"defect": "Mg on Si's site", "site": "4c (0.25, 0.25, 0.25)", "charge": -2, "unpaired_electrons": 0, "guest's_distance_from_that_site_in_r²SCAN_Å": 0.0, "masses_amu": {"Mg": 24.3, "Si": 28.1}, "1e20_per_cm3_as_percent_of_the_atoms": 0.21}, "series": ["Defects on Si's site in ordered SiGe, at a charge of −2, as scatterers of heat", "Mg on Si's site in ordered SiGe, at each charge, as a scatterer of heat", "Mg on Si's site in different crystals, at a charge of −2, as a scatterer of heat"], "method": {"programs": "VASP 6.6.1 for the forces, phono3py 4.13 for three-phonon scattering and the Boltzmann equation, FourPhonon 1.3 for four-phonon scattering, and our own scripts for the sum over the three lowest branches, isotope scattering (by Tamura's formula), relaxations, force constants and T-matrix", "steps": ["The defect's spin and starting structure were taken from a separate search of ours in VASP, among several structures. By that search's energies in r²SCAN, set against HSE06's band edges, this is its stable charge for Fermi levels from 0.56 to 1.09 eV above the valence-band top, in a gap of 1.09 eV.", "It was relaxed in r²SCAN in supercells of 64 and 216 sites, and from r²SCAN's structure in HSE06 and in PBEsol in 64, each at that method's own lattice constants, in a uniform background charge. Since one k-point can distort a defect in the small supercell, r²SCAN relaxed it there with 4 symmetric ones, and the force that one alone then leaves was taken out of the other two methods' relaxations. Its distances and stretching constants are given for the large supercell in r²SCAN, and for the small one in the other two.", "In each of those, force constants were calculated for the guest and its first neighbours, and for any far-moved or spin-bearing atoms and their neighbours, by moves of ±0.02 Å, with symmetry used for equivalent atoms. In r²SCAN's small supercell that was done for the nearest 17 atoms, out to about the second neighbours, and every method takes the outer ones' part from there. HSE06 and PBEsol take the change from the small supercell to the large one from r²SCAN. Further out, to about 11 Å, the change in the force constants comes from the defect's strain and the pure crystal's third-order constants.", "Each phonon's rate of scattering is the T-matrix's, which holds to all orders for one defect in an endless crystal (after Mingo and others, 2010). It's averaged over the defect's orientations, multiplied by the concentration, and added to the phonon's other rates. A rate that is given for a frequency is a weighted mean over the phonons within about 12% of it, each scaled to it as the fourth power (or within about 20% and as the square, for the pure crystal's). So near a sharp resonance it can be far from the rate at that very frequency. Mass and bonds interfere, so their separate parts don't add up to the whole. A resonance here is a frequency at which one scattering channel's phase shift rises through an odd multiple of π/2, where that channel scatters as strongly as it can. It may be sharp or very broad, and is counted only if the shift goes on by at least 0.1π before it falls back. The shifts are found with the crystal's spectrum smoothed over about 0.2% of its highest frequency, so a resonance that needs a sharper feature of that spectrum, such as a flat band's edge, isn't counted. In 200 tests on coarser grids of frequencies and wavevectors, 96% gave the same result within 3%. In the others the lowest resonance moved by up to 60%, or was found on only one grid.", "The pure crystal was relaxed in each method, at 0 K and with no thermal expansion. HSE06's was relaxed in r²SCAN with the hybrid's change in the forces and stress added, as found in a supercell of 64 atoms.", "Its harmonic force constants come from moving each atom by ±0.02 Å, in r²SCAN in a supercell of 216 atoms. HSE06's and PBEsol's are those, plus the method's own difference from r²SCAN in 64 atoms. Each supercell has one k-point, away from Γ, and a cutoff of 420 eV. The host's Ge has its d shell in the PAW core. The dipoles' long-range part has VASP's Born charges in PBEsol, and the electronic permittivity in r²SCAN from our DFT code.", "Its third- and fourth-order constants were fitted to the forces in small, randomly shaken supercells, in r²SCAN and in PBEsol. HSE06 has no fit of its own. It takes r²SCAN's, with the third order multiplied by 1.01, the ratio of the two methods' cubic forces in one shaken supercell.", "The conductivity is the lattice's alone, with three-phonon, four-phonon and natural isotope scattering, and is a mean over directions unless one is named. Relaxation times were summed over a mesh of 29,791 wavevectors, except in the three lowest branches, which our own script summed over 6,000 distinct ones that crowd towards Γ. There the three- and four-phonon rates are interpolated, with the three-phonon ones near Γ calculated on meshes two and four times as fine. For longer waves than were calculated, both are taken to fall as the square of the frequency. What the full solution of the Boltzmann equation adds to the relaxation times' result was taken from a mesh of 9,261 wavevectors, and the tunnelling between branches was added."], "known_error": "This method missed our pass mark against measurements at 300 K. For 11 impurities that give few free carriers, r²SCAN's added thermal resistivity is typically off by a factor of 1.6, either way, where the mark was 1.5. The worst three are off by 2.5 to 3, and the conductivity itself typically by 22%. Of 21 pairs of their samples that differ clearly, 15 are in the right order. A twelfth impurity gave no result. It's much worse for dopants that give free carriers. For five in Si, 3C-SiC and GaN, the measured added resistivity is typically four times r²SCAN's, and can be far more, probably because the carriers' own scattering is left out. So these values aren't those of a crystal with that many free carriers. The change in the force constants is cut off beyond the nearest atoms, in every method alike. Against r²SCAN's own forces for a frozen sound wave, on ten dopants, that put the bonds' part of the scattering off by about 10% in the middle of the acoustic band, and by a typical factor of 1.5 (2.7 at worst) at the lowest frequencies tested, either way. Against published calculations of 12 defects, r²SCAN's added resistivity is within 40% for nine. For three shallow dopants it's about two to four times smaller than theirs, which we haven't explained."}, "results": {"r²SCAN": {"mean_conductivity_at_300_K_without_free_carriers_W_per_m_K": {"pure": 128, "1e17 per cm³": 127, "1e18 per cm³": 123, "1e19 per cm³": 98.1, "1e20 per cm³": 51.4, "1e21 per cm³": 20.6}, "defects_per_cm3_that_lower_it_by": {"a tenth": 2.9e+18, "half": 5.3e+19}, "with_1e20_defects_per_cm3": {"fall_at_300_K_percent": 60, "added_thermal_resistivity_at_300_K_m_K_per_kW": 12, "conductivity_at_300_K_with_part_of_the_scattering_W_per_m_K": {"the change of mass alone": 127, "the change of the bonds alone": 51.1}, "other_conductivities_W_per_m_K": {"at 200 K": {"pure": 194, "with_defects": 73.0}, "at 400 K": {"pure": 95.0, "with_defects": 41.4}, "at 600 K": {"pure": 61.1, "with_defects": 30.7}, "with boundaries that limit free paths to 20 nm, at 300 K": {"pure": 10.5, "with_defects": 7.44}, "with boundaries that limit free paths to 100 nm, at 300 K": {"pure": 29.5, "with_defects": 15.1}, "with boundaries that limit free paths to 1000 nm, at 300 K": {"pure": 73.1, "with_defects": 27.8}}, "below_which_half_of_the_heat_is_carried_by_relaxation_times_at_300_K": {"frequency_THz": {"pure": 2.1}, "free_path_nm": {"pure": 780}}, "mean_scattering_rates_of_phonons_at_300_K_per_ns": {"0.5 THz": {"by_the_defects": 0.028, "by_their_mass_alone": 2.6e-05, "by_their_bonds_alone": 0.028, "in_the_pure_crystal": 0.74}, "1 THz": {"by_the_defects": 0.49, "by_their_mass_alone": 0.00044, "by_their_bonds_alone": 0.49, "in_the_pure_crystal": 1.9}, "1.5 THz": {"by_the_defects": 3.4, "by_their_mass_alone": 0.0025, "by_their_bonds_alone": 3.4, "in_the_pure_crystal": 2.6}, "2 THz": {"by_the_defects": 28, "by_their_mass_alone": 0.01, "by_their_bonds_alone": 31, "in_the_pure_crystal": 4.0}, "3 THz": {"by_the_defects": 130, "by_their_mass_alone": 0.12, "by_their_bonds_alone": 130, "in_the_pure_crystal": 22}, "4 THz": {"by_the_defects": 71, "by_their_mass_alone": 0.15, "by_their_bonds_alone": 72, "in_the_pure_crystal": 33}}}, "lowest_resonance": {"frequency_THz": 2.4}, "the_guest's_neighbours": [{"to": "4 Ge", "distance_Å": 2.5, "stretching_constant_eV_per_Å2": 6.2}], "Si's_neighbours_in_the_pure_crystal": [{"to": "4 Ge", "distance_Å": 2.4, "stretching_constant_eV_per_Å2": 7.3}], "principal_stiffnesses_against_moving_that_atom_alone_eV_per_Å2": {"Mg": [8.6, 8.6, 8.6], "Si in the pure crystal": [13.1, 13.1, 13.1]}}, "HSE06": {"mean_conductivity_at_300_K_without_free_carriers_W_per_m_K": {"pure": 133, "1e17 per cm³": 133, "1e18 per cm³": 127, "1e19 per cm³": 101, "1e20 per cm³": 53.3, "1e21 per cm³": 21.5}, "defects_per_cm3_that_lower_it_by": {"a tenth": 2.6e+18, "half": 5.2e+19}, "with_1e20_defects_per_cm3": {"fall_at_300_K_percent": 60, "added_thermal_resistivity_at_300_K_m_K_per_kW": 11, "conductivity_at_300_K_with_part_of_the_scattering_W_per_m_K": {"the change of mass alone": 133, "the change of the bonds alone": 52.9}, "other_conductivities_W_per_m_K": {"at 200 K": {"pure": 203, "with_defects": 76.2}, "at 400 K": {"pure": 99.5, "with_defects": 42.8}, "at 600 K": {"pure": 64.4, "with_defects": 31.8}, "with boundaries that limit free paths to 20 nm, at 300 K": {"pure": 10.7, "with_defects": 7.57}, "with boundaries that limit free paths to 100 nm, at 300 K": {"pure": 30.5, "with_defects": 15.3}, "with boundaries that limit free paths to 1000 nm, at 300 K": {"pure": 75.5, "with_defects": 28.0}}, "below_which_half_of_the_heat_is_carried_by_relaxation_times_at_300_K": {"frequency_THz": {"pure": 2.2}, "free_path_nm": {"pure": 810}}, "mean_scattering_rates_of_phonons_at_300_K_per_ns": {"0.5 THz": {"by_the_defects": 0.028, "by_their_mass_alone": 2.5e-05, "by_their_bonds_alone": 0.028, "in_the_pure_crystal": 0.68}, "1 THz": {"by_the_defects": 0.51, "by_their_mass_alone": 0.00043, "by_their_bonds_alone": 0.51, "in_the_pure_crystal": 1.9}, "1.5 THz": {"by_the_defects": 3.5, "by_their_mass_alone": 0.0024, "by_their_bonds_alone": 3.6, "in_the_pure_crystal": 2.6}, "2 THz": {"by_the_defects": 32, "by_their_mass_alone": 0.0097, "by_their_bonds_alone": 38, "in_the_pure_crystal": 3.8}, "3 THz": {"by_the_defects": 130, "by_their_mass_alone": 0.12, "by_their_bonds_alone": 130, "in_the_pure_crystal": 22}, "4 THz": {"by_the_defects": 74, "by_their_mass_alone": 0.15, "by_their_bonds_alone": 75, "in_the_pure_crystal": 30}}}, "lowest_resonance": {"frequency_THz": 2.3}, "the_guest's_neighbours": [{"to": "4 Ge", "distance_Å": 2.49, "stretching_constant_eV_per_Å2": 6.6}], "Si's_neighbours_in_the_pure_crystal": [{"to": "4 Ge", "distance_Å": 2.4, "stretching_constant_eV_per_Å2": 7.7}], "principal_stiffnesses_against_moving_that_atom_alone_eV_per_Å2": {"Mg": [8.6, 8.6, 8.6], "Si in the pure crystal": [13.5, 13.5, 13.5]}}, "PBEsol": {"mean_conductivity_at_300_K_without_free_carriers_W_per_m_K": {"pure": 107, "1e17 per cm³": 107, "1e18 per cm³": 101, "1e19 per cm³": 78.9, "1e20 per cm³": 42.7, "1e21 per cm³": 17.5}, "defects_per_cm3_that_lower_it_by": {"a tenth": 2e+18, "half": 4.9e+19}, "with_1e20_defects_per_cm3": {"fall_at_300_K_percent": 60, "added_thermal_resistivity_at_300_K_m_K_per_kW": 14, "conductivity_at_300_K_with_part_of_the_scattering_W_per_m_K": {"the change of mass alone": 107, "the change of the bonds alone": 42.5}, "other_conductivities_W_per_m_K": {"at 200 K": {"pure": 168, "with_defects": 60.7}, "at 400 K": {"pure": 77.5, "with_defects": 34.0}, "at 600 K": {"pure": 48.1, "with_defects": 24.8}, "with boundaries that limit free paths to 20 nm, at 300 K": {"pure": 9.7, "with_defects": 6.8}, "with boundaries that limit free paths to 100 nm, at 300 K": {"pure": 26.1, "with_defects": 13.2}, "with boundaries that limit free paths to 1000 nm, at 300 K": {"pure": 61.0, "with_defects": 23.0}}, "below_which_half_of_the_heat_is_carried_by_relaxation_times_at_300_K": {"frequency_THz": {"pure": 1.9}, "free_path_nm": {"pure": 840}}, "mean_scattering_rates_of_phonons_at_300_K_per_ns": {"0.5 THz": {"by_the_defects": 0.05, "by_their_mass_alone": 3.2e-05, "by_their_bonds_alone": 0.05, "in_the_pure_crystal": 0.9}, "1 THz": {"by_the_defects": 0.96, "by_their_mass_alone": 0.00056, "by_their_bonds_alone": 0.97, "in_the_pure_crystal": 2.1}, "1.5 THz": {"by_the_defects": 9.7, "by_their_mass_alone": 0.0033, "by_their_bonds_alone": 10, "in_the_pure_crystal": 2.7}, "2 THz": {"by_the_defects": 190, "by_their_mass_alone": 0.017, "by_their_bonds_alone": 180, "in_the_pure_crystal": 7.5}, "3 THz": {"by_the_defects": 91, "by_their_mass_alone": 0.19, "by_their_bonds_alone": 91, "in_the_pure_crystal": 34}, "4 THz": {"by_the_defects": 72, "by_their_mass_alone": 0.15, "by_their_bonds_alone": 73, "in_the_pure_crystal": 35}}}, "lowest_resonance": {"frequency_THz": 1.9}, "the_guest's_neighbours": [{"to": "4 Ge", "distance_Å": 2.49, "stretching_constant_eV_per_Å2": 6.3}], "Si's_neighbours_in_the_pure_crystal": [{"to": "4 Ge", "distance_Å": 2.41, "stretching_constant_eV_per_Å2": 7.2}], "principal_stiffnesses_against_moving_that_atom_alone_eV_per_Å2": {"Mg": [8.1, 8.1, 8.1], "Si in the pure crystal": [12.3, 12.3, 12.3]}}}, "agreement": "At 300 K, 1e20 of these defects per cm³ lower the mean conductivity by 60% in r²SCAN, 60% in HSE06 and 60% in PBEsol. So the methods roughly agree on the added resistivity, whose largest value is 1.25 times the smallest. Beside that of the Si that it replaces, the guest's mean stiffness is 34% lower in r²SCAN, 36% lower in HSE06 and 35% lower in PBEsol. In every method the change of the bonds alone scatters more than that of mass. The lowest resonance is at 2.4 THz in r²SCAN, 2.3 THz in HSE06 and 1.9 THz in PBEsol.", "structure": {"host": {"cell_in_Å": {"r²SCAN": {"a": 5.553}, "HSE06": {"a": 5.546}, "PBEsol": {"a": 5.56}}, "sites_in_r²SCAN": [["Ge", "4a", 0.0, 0.0, 0.0], ["Si", "4c", 0.25, 0.25, 0.25]], "starting_structure": "a calculated one from the Materials Project"}, "the_guest's_place_in_r²SCAN_as_fractions_of_the_cell": [0.25, 0.25, 0.25], "nearby_atoms_in_r²SCAN_in_Å_from_the_guest_with_x_along_a_and_y_in_the_plane_of_a_and_b": [["Mg", 0.0, 0.0, 0.0], ["Ge", -1.44, -1.44, -1.44], ["Ge", 1.44, 1.44, -1.44], ["Ge", 1.44, -1.44, 1.44], ["Ge", -1.44, 1.44, 1.44], ["Si", 2.79, 2.79, -0.04], ["Si", -2.79, -2.79, -0.04], ["Si", -2.79, -0.04, -2.79], ["Si", 0.04, 2.79, -2.79], ["Si", 2.79, -0.04, 2.79], ["Si", 0.04, -2.79, 2.79], ["Si", 2.79, -2.79, 0.04], ["Si", -0.04, -2.79, -2.79], ["Si", 2.79, 0.04, -2.79], ["Si", -2.79, 2.79, 0.04], ["Si", -2.79, 0.04, 2.79], ["Si", -0.04, 2.79, 2.79]]}, "notes": {"on all the methods": ["These values are for this defect alone, spread at random, with no clusters or precipitates. The higher concentrations may be far more than the crystal can dissolve.", "A charged defect comes with free carriers or with other defects that balance its charge, and their own scattering is left out, as is any heat that carriers conduct. For a shallow dopant, the free carriers can scatter more than the dopant does.", "Spin–orbit coupling is left out.", "In r²SCAN, the added resistivity at 1e20 per cm³ changes by 1.3% without the finest mesh of wavevectors, by relaxation times, and by 15% if the second neighbours' own force constants come from the strain alone. So the change in the bonds reaches far, and some of it probably lies beyond the atoms that were moved.", "The real material's atoms are disordered, which scatters phonons strongly. This ordered model conducts much better, so a defect lowers its conductivity by a larger share.", "The pure crystal's own force constants and scattering rates were calculated once beforehand, in 105 core-hours, which the runs below leave out.", "VASP prints its BRMIX warning once in a charged cell's first, rough run, since that starts from neutral atoms' density. That one is harmless."], "on r²SCAN": ["Left free, it lost some of the symmetry of r²SCAN's structure in the small supercell, but gained under 1 meV by that. The single k-point lacks that symmetry too and is the likely cause, so it was relaxed again with the symmetry held, and that is the structure used."]}, "run_times": ["r²SCAN relaxation in VASP, 3 runs (64 to 216 atoms): 289 to 690 s each on 32 vCPUs (AMD EPYC).", "r²SCAN relaxation in VASP (64 atoms): 48 s on 16 vCPUs (AMD EPYC).", "r²SCAN force constants in VASP (64 atoms): 498 s on 16 vCPUs (AMD EPYC).", "the change in the force constants, and the supercell's stability, 4 runs: 2 s each on 4 vCPUs (AMD EPYC, Intel Xeon).", "r²SCAN force constants in VASP, 2 runs (216 atoms): 1,492 to 1,565 s each on 32 vCPUs (AMD EPYC).", "the T-matrix, and the Boltzmann equation in phono3py, 3 runs: 331 to 410 s each on 16 vCPUs (AMD EPYC, Intel Xeon).", "the scattering's phase shifts, for any resonances, 3 runs: 69 to 114 s each on 16 vCPUs (AMD EPYC, Intel Xeon).", "HSE06 relaxation in VASP (64 atoms): 211 s on 16 vCPUs (AMD EPYC).", "HSE06 force constants in VASP (64 atoms): 1,044 s on 16 vCPUs (Intel Xeon).", "PBEsol relaxation in VASP (64 atoms): 45 s on 16 vCPUs (Intel Xeon).", "PBEsol force constants in VASP (64 atoms): 134 s on 16 vCPUs (Intel Xeon)."]}